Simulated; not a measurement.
{"formula": "TaCoIrCu", "space_group": "F-43m", "property": "altermagnetism and spin splitting", "method": {"name": "r²SCAN", "program": "dft", "known_error": "Its classing of a given order agreed with a second analysis for all 137 antiferromagnets in our tests, so it is as sure as the calculated order and structure."}, "notes": ["The values leave out spin–orbit coupling.", "The remaining notes are on the crystal's structure and ground state.", "r²SCAN puts the magnetic metals Cr, Fe and Co too low in energy beside many of their compounds, so one that has been made can seem unstable, most of all where that element is among its competing phases.", "A non-collinear magnetic order, of which none was calculated, may be lower.", "r²SCAN can give a metal moments that are too large, or that the real one lacks, and can choose the wrong order."], "caution": "The crystal's structure or ground state is in some doubt; see the notes after the results.", "values": {"is_altermagnet": false, "largest_spin_moment_within_a_sphere_μB": 1.35}, "structure": {"cell": {"a": 6.03}, "sites": [["Ta", "4a", 0, 0, 0], ["Co", "4c", 0.25, 0.25, 0.25], ["Ir", "4d", 0.75, 0.75, 0.75], ["Cu", "4b", 0.5, 0.5, 0.5]], "relaxed_in": "r²SCAN", "starting_structure": "a calculated one from the Alexandria database"}, "ground_state": {"method": "r²SCAN", "program": "dft", "energy_above_hull_meV_per_atom": 66, "magnetic_order": "antiferromagnetic"}, "notes_on_the_results": {"notes": ["In the calculated order, spins are opposed in 2/3 of the Co–Co pairs at 4.26 Å and in none at 6.03 Å. The real crystal's pattern can be another.", "It isn't an altermagnet, since a translation takes one spin's atoms to the other's, which makes the two spins' bands the same at every k-point. None of the orders that were searched is one.", "The remaining notes are on the crystal's structure and ground state.", "In its magnetic order, a distortion strains the crystal by up to 2.2%, which is averaged out in the structure that is given."]}}